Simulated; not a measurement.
{"formula": "FeSbO4", "space_group": "Cmmm", "property": "infrared spectrum", "method": {"name": "r²SCAN+U (U = 2.5 eV on Fe), from the harmonic vibrations at Γ and the Born charges, with those charges from Berry phases, and with the electronic permittivity in HSE06", "program": "dft", "known_error": "In our tests of r²SCAN on 200 measured infrared and Raman lines of 41 crystals, half of the frequencies were within 1.6% and nine in ten within 7%, soft ones worst, but no intensity was compared with a measurement; none of those tests was on a magnet."}, "notes": ["By symmetry, the optical modes are 2Ag + 2B1g + B2g + B3g, seen in Raman spectra alone; and 3B1u + 3B2u + 3B3u, seen in infrared spectra alone.", "Only a few kinds of bond are examined in naming a mode's motion, so it may also stretch others.", "The magnetic order has less symmetry than the atoms, and the modes are averaged over its domains, so any splitting that it causes is left out.", "The lines are at their harmonic, transverse frequencies. Stability away from Γ wasn't calculated. Intensities are areas, averaged over directions and for a mole of the formula as it's written. A relative one has the largest as 100, and is null where symmetry forbids the line. Brackets give the direction of the field that is absorbed. Only the main shares of the kinetic energy are given.", "The values leave out spin–orbit coupling.", "The remaining notes are on the crystal's structure and ground state.", "In our tests on oxides, the gap in r²SCAN with a U missed measured ones by 0.5 eV on average, and was about as often too wide as too narrow.", "r²SCAN+U can choose the wrong magnetic order, or give one to a crystal that really has none."], "caution": "Some of these results are doubtful; see the notes after them.", "structure": {"cell": {"a": 6.452, "b": 6.693, "c": 3.091}, "sites": [["Fe", "2a", 0, 0, 0], ["Sb", "2c", 0.5, 0, 0.5], ["O", "4h", 0.1968, 0, 0.5], ["O", "4i", 0, 0.3075, 0]], "relaxed_in": "r²SCAN+U (U = 2.5 eV on Fe)", "starting_structure": "a calculated one from the Materials Project"}, "values": {"infrared_active_lines": 9, "strongest_line_cm-1": 410, "its_intensity_km_per_mol": 1937, "total_intensity_km_per_mol": 5612, "highest_polar_longitudinal_frequency_cm-1": 794, "lines": [{"frequency_cm-1": 134, "symmetry": "B1g", "relative_intensity": null, "raman_active": true, "kinetic_energy": "O 100%"}, {"frequency_cm-1": 172, "symmetry": "B1u (∥ c)", "relative_intensity": 0, "raman_active": false, "kinetic_energy": "Fe 58%, Sb 34%"}, {"frequency_cm-1": 246, "symmetry": "B2u (∥ b)", "relative_intensity": 38, "raman_active": false, "kinetic_energy": "Fe 53%, O 47%"}, {"frequency_cm-1": 261, "symmetry": "B3u (∥ a)", "relative_intensity": 32, "raman_active": false, "kinetic_energy": "O 59%, Fe 41%"}, {"frequency_cm-1": 294, "symmetry": "B2u (∥ b)", "relative_intensity": 1, "raman_active": false, "kinetic_energy": "O 40%, Sb 36%, Fe 24%"}, {"frequency_cm-1": 362, "symmetry": "B3u (∥ a)", "relative_intensity": 6, "raman_active": false, "kinetic_energy": "Sb 44%, Fe 34%, O 22%"}, {"frequency_cm-1": 403, "symmetry": "B1g", "relative_intensity": null, "raman_active": true, "kinetic_energy": "O 100%"}, {"frequency_cm-1": 410, "symmetry": "B1u (∥ c)", "relative_intensity": 100, "raman_active": false, "kinetic_energy": "O 73%, Fe 18%", "motion": "stretches Fe–O"}, {"frequency_cm-1": 411, "symmetry": "B2g", "relative_intensity": null, "raman_active": true, "kinetic_energy": "O 100%", "motion": "stretches Fe–O"}, {"frequency_cm-1": 501, "symmetry": "B3g", "relative_intensity": null, "raman_active": true, "kinetic_energy": "O 100%", "motion": "stretches Sb–O"}, {"frequency_cm-1": 559, "symmetry": "B1u (∥ c)", "relative_intensity": 8, "raman_active": false, "kinetic_energy": "O 92%", "motion": "stretches Sb–O"}, {"frequency_cm-1": 565, "symmetry": "B2u (∥ b)", "relative_intensity": 43, "raman_active": false, "kinetic_energy": "O 86%", "motion": "stretches Sb–O and Fe–O"}, {"frequency_cm-1": 618, "symmetry": "B3u (∥ a)", "relative_intensity": 61, "raman_active": false, "kinetic_energy": "O 92%", "motion": "stretches Sb–O and Fe–O"}, {"frequency_cm-1": 627, "symmetry": "Ag", "relative_intensity": null, "raman_active": true, "kinetic_energy": "O 100%", "motion": "stretches Sb–O and Fe–O"}, {"frequency_cm-1": 759, "symmetry": "Ag", "relative_intensity": null, "raman_active": true, "kinetic_energy": "O 100%", "motion": "stretches Sb–O and Fe–O"}]}, "ground_state": {"method": "r²SCAN+U", "program": "dft", "energy_above_hull_meV_per_atom": 0, "magnetic_order": "antiferromagnetic"}, "notes_on_the_results": {"notes": ["The field's k-mesh was a little too coarse. So HSE06's response is corrected by half of the change that PBEsol+U shows from that mesh to a converged one, since HSE06's electronic permittivity changed by about that share in our tests. Uncorrected, the mean electronic permittivity is 4.58. In our tests HSE06's electronic permittivity was 5% below the measured one in MnO, and 7 to 25% below PBEsol+U's in four oxides.", "The Born charges, as means over directions and each element's atoms, are 3.99 for Fe, 5.10 for Sb and −2.27 for O. A line's dipole needn't follow from the mean Born charges, since their principal values run from −3.16 to −1.29 for O."]}, "run_times": {"this_property": ["r²SCAN+U finite-difference Γ-point phonons with their ground state (12 atoms, 120 k-points, spin-polarised): 3.0 min on 16 vCPUs (AMD EPYC).", "r²SCAN+U single point with Berry-phase polarisation, 4 runs (12 atoms, 252 k-points, spin-polarised): 22 to 44 s each on 16 vCPUs (AMD EPYC), summing to 2.1 min.", "r²SCAN+U single point with Berry-phase polarisation, 9 runs (12 atoms, 252 k-points, spin-polarised): 66 s to 6.3 min each on 4 vCPUs, summing to 27 min.", "HSE06 single point (12 atoms, 30 k-points, spin-polarised): 9 s on 16 vCPUs (AMD EPYC).", "HSE06 DFPT permittivity and Born charges with their ground state (12 atoms, 30 k-points, spin-polarised): 11 min on 16 vCPUs (AMD EPYC).", "PBEsol+U single point, 2 runs (12 atoms, spin-polarised): 9 s (64 k-points) and 14 s (288 k-points) on 4 vCPUs (Intel Xeon).", "PBEsol+U single point with band energies, 2 runs (12 atoms, 288 k-points, spin-polarised): 22 s (bands at 133 k-points) and 25 s (bands at 13 k-points) on 4 vCPUs (Intel Xeon).", "PBEsol+U DFPT permittivity and Born charges with their ground state (12 atoms, 30 k-points, spin-polarised): 1.9 min on 4 vCPUs (Intel Xeon Platinum 8488C).", "PBEsol+U DFPT permittivity and Born charges with their ground state (12 atoms, 120 k-points, 480-point k-mesh for the field's response in a reduced basis, 800-point k-mesh for the sum of the electric susceptibility, spin-polarised): 3.3 min on one H100 GPU.", "Together these used 6.2 vCPU-hours and 3.3 min of an H100."]}}